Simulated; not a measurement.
{"series": "Responses to fields and strains: Fluorite oxides with 4 Sc on cation sites and 4 Nb on cation sites, in a cell of 32 formula units, stress-free", "what_changes": "the host", "about": "These values are gathered from the members' own records, and the series may have further members that aren't given here. A pair of members is compared in the methods that have both. The methods disagree on it if two put it in opposite orders, each by more than any stated margin, and it's otherwise too close to tell if one is within that margin. Signs are counted likewise. A percentage is null where the mean size is within the margin. Agreement between methods doesn't show that they're right.", "quantities": [{"quantity": "the polar phase's mean static permittivity", "methods_and_checks": ["DFT, for one domain at 0 K, from structures that the learned potential PET-MAD proposed. Each functional has its own relaxations. Against measurements, the static permittivity of stress-free cells in r²SCAN+rVV10 had errors of −31 to +145% (8 values) in HfO2 and its alloys and −11 to +27% (6 values) in ZrO2 and its alloys."], "members": [{"member": "Hf0.5Zr0.5O2", "r²SCAN+rVV10": 24.7, "r²SCAN": 25.7, "PBEsol": 26.2, "LDA": 24.4, "HSE06": 24.8}, {"member": "HfO2", "r²SCAN+rVV10": 23.1, "r²SCAN": 24.1, "PBEsol": 24.7, "LDA": 23.0, "HSE06": 23.3}, {"member": "ZrO2", "r²SCAN+rVV10": 26.6, "r²SCAN": 27.6, "PBEsol": 28.0, "LDA": 25.9, "HSE06": 26.6}], "agreement": {"margin": 0.3, "all methods": {"on_each_member's_sign": {"agree": 3, "disagree": 0}, "on_each_pair's_order": {"agree": 3, "disagree": 0}}, "r²SCAN against r²SCAN+rVV10": {"on_each_member's_sign": {"agree": 3, "disagree": 0}, "on_each_pair's_order": {"agree": 3, "disagree": 0}, "mean_difference": 1.0, "mean_absolute_difference_as_percent_of_the_mean_size": 4.0, "mean_absolute_difference_in_changes_between_members_as_percent_of_their_mean_size": 0.0}, "PBEsol against r²SCAN+rVV10": {"on_each_member's_sign": {"agree": 3, "disagree": 0}, "on_each_pair's_order": {"agree": 3, "disagree": 0}, "mean_difference": 1.5, "mean_absolute_difference_as_percent_of_the_mean_size": 6.0, "mean_absolute_difference_in_changes_between_members_as_percent_of_their_mean_size": 5.7}, "LDA against r²SCAN+rVV10": {"on_each_member's_sign": {"agree": 3, "disagree": 0}, "on_each_pair's_order": {"agree": 3, "disagree": 0}, "mean_difference": -0.367, "mean_absolute_difference_as_percent_of_the_mean_size": 1.5, "mean_absolute_difference_in_changes_between_members_as_percent_of_their_mean_size": 17.1}, "HSE06 against r²SCAN+rVV10": {"on_each_member's_sign": {"agree": 3, "disagree": 0}, "on_each_pair's_order": {"agree": 3, "disagree": 0}, "mean_difference": 0.1, "mean_absolute_difference_as_percent_of_the_mean_size": 0.4, "mean_absolute_difference_in_changes_between_members_as_percent_of_their_mean_size": 5.7}}}, {"quantity": "the polar phase's e33, in C/m²", "methods_and_checks": ["DFT, for one domain at 0 K, from structures that the learned potential PET-MAD proposed. Each functional has its own relaxations. Signs are for an axis along the polarisation, as counted from the fluorite structure. This quantity wasn't checked against measurements in HfO2 or ZrO2."], "members": [{"member": "Hf0.5Zr0.5O2", "r²SCAN+rVV10": -1.56, "r²SCAN": -1.49, "PBEsol": -1.48, "LDA": -1.61, "HSE06": -1.53}, {"member": "HfO2", "r²SCAN+rVV10": -1.42, "r²SCAN": -1.36, "PBEsol": -1.36, "LDA": -1.46, "HSE06": -1.43}, {"member": "ZrO2", "r²SCAN+rVV10": -1.71, "r²SCAN": -1.64, "PBEsol": -1.6, "LDA": -1.75, "HSE06": -1.64}], "agreement": {"margin": 0.015, "all methods": {"on_each_member's_sign": {"agree": 3, "disagree": 0}, "on_each_pair's_order": {"agree": 3, "disagree": 0}}, "r²SCAN against r²SCAN+rVV10": {"on_each_member's_sign": {"agree": 3, "disagree": 0}, "on_each_pair's_order": {"agree": 3, "disagree": 0}, "mean_difference": 0.0667, "mean_absolute_difference_as_percent_of_the_mean_size": 4.3, "mean_absolute_difference_in_changes_between_members_as_percent_of_their_mean_size": 3.4}, "PBEsol against r²SCAN+rVV10": {"on_each_member's_sign": {"agree": 3, "disagree": 0}, "on_each_pair's_order": {"agree": 3, "disagree": 0}, "mean_difference": 0.0833, "mean_absolute_difference_as_percent_of_the_mean_size": 5.3, "mean_absolute_difference_in_changes_between_members_as_percent_of_their_mean_size": 17.2}, "LDA against r²SCAN+rVV10": {"on_each_member's_sign": {"agree": 3, "disagree": 0}, "on_each_pair's_order": {"agree": 3, "disagree": 0}, "mean_difference": -0.0433, "mean_absolute_difference_as_percent_of_the_mean_size": 2.8, "mean_absolute_difference_in_changes_between_members_as_percent_of_their_mean_size": 3.4}, "HSE06 against r²SCAN+rVV10": {"on_each_member's_sign": {"agree": 3, "disagree": 0}, "on_each_pair's_order": {"agree": 3, "disagree": 0}, "mean_difference": 0.03, "mean_absolute_difference_as_percent_of_the_mean_size": 2.3, "mean_absolute_difference_in_changes_between_members_as_percent_of_their_mean_size": 27.6}}}, {"quantity": "the polar phase's d33 with its plane clamped, in pm/V", "methods_and_checks": ["DFT, for one domain at 0 K, from structures that the learned potential PET-MAD proposed. Each functional has its own relaxations. Signs are for an axis along the polarisation, as counted from the fluorite structure. This quantity wasn't checked against measurements in HfO2 or ZrO2."], "members": [{"member": "Hf0.5Zr0.5O2", "r²SCAN+rVV10": -4.15, "r²SCAN": -3.96, "PBEsol": -4.07, "LDA": -4.27, "HSE06": -3.97}, {"member": "HfO2", "r²SCAN+rVV10": -3.62, "r²SCAN": -3.46, "PBEsol": -3.63, "LDA": -3.76, "HSE06": -3.63}, {"member": "ZrO2", "r²SCAN+rVV10": -4.71, "r²SCAN": -4.48, "PBEsol": -4.53, "LDA": -4.81, "HSE06": -4.35}], "agreement": {"margin": 0.05, "all methods": {"on_each_member's_sign": {"agree": 3, "disagree": 0}, "on_each_pair's_order": {"agree": 3, "disagree": 0}}, "r²SCAN against r²SCAN+rVV10": {"on_each_member's_sign": {"agree": 3, "disagree": 0}, "on_each_pair's_order": {"agree": 3, "disagree": 0}, "mean_difference": 0.193, "mean_absolute_difference_as_percent_of_the_mean_size": 4.6, "mean_absolute_difference_in_changes_between_members_as_percent_of_their_mean_size": 6.4}, "PBEsol against r²SCAN+rVV10": {"on_each_member's_sign": {"agree": 3, "disagree": 0}, "on_each_pair's_order": {"agree": 3, "disagree": 0}, "mean_difference": 0.0833, "mean_absolute_difference_as_percent_of_the_mean_size": 2.2, "mean_absolute_difference_in_changes_between_members_as_percent_of_their_mean_size": 17.4}, "LDA against r²SCAN+rVV10": {"on_each_member's_sign": {"agree": 3, "disagree": 0}, "on_each_pair's_order": {"agree": 3, "disagree": 0}, "mean_difference": -0.12, "mean_absolute_difference_as_percent_of_the_mean_size": 2.9, "mean_absolute_difference_in_changes_between_members_as_percent_of_their_mean_size": 3.7}, "HSE06 against r²SCAN+rVV10": {"on_each_member's_sign": {"agree": 3, "disagree": 0}, "on_each_pair's_order": {"agree": 3, "disagree": 0}, "mean_difference": 0.177, "mean_absolute_difference_as_percent_of_the_mean_size": 4.4, "mean_absolute_difference_in_changes_between_members_as_percent_of_their_mean_size": 33.9}}}, {"quantity": "the tetragonal phase's mean static permittivity", "methods_and_checks": ["DFT, for one domain at 0 K, from structures that the learned potential PET-MAD proposed. Each functional has its own relaxations. Against measurements, the static permittivity of stress-free cells in r²SCAN+rVV10 had errors of −31 to +145% (8 values) in HfO2 and its alloys and −11 to +27% (6 values) in ZrO2 and its alloys."], "members": [{"member": "Hf0.5Zr0.5O2", "note": "In HSE06 the tetragonal cell has distorted with the cell's own period, and only 62% of the Hf and Zr that could have eight bonds keep them. That can halve its permittivity. The other methods are in a less distorted form.", "r²SCAN+rVV10": 51.2, "r²SCAN": 49.0, "PBEsol": 56.2, "LDA": 43.9, "HSE06": 45.7}, {"member": "HfO2", "note": "In every method the tetragonal cell has distorted with the cell's own period, and only 54 to 79% of the Hf and Zr that could have eight bonds keep them. That can halve its permittivity.", "r²SCAN+rVV10": 42.8, "r²SCAN": 50.8, "PBEsol": 44.8, "LDA": 45.9, "HSE06": 48.8}, {"member": "ZrO2", "r²SCAN+rVV10": 46.4, "r²SCAN": 50.0, "PBEsol": 50.5, "LDA": 40.3, "HSE06": 53.8}], "agreement": {"margin": 0.4, "all methods": {"on_each_member's_sign": {"agree": 3, "disagree": 0}, "on_each_pair's_order": {"agree": 0, "disagree": 3}}, "r²SCAN against r²SCAN+rVV10": {"on_each_member's_sign": {"agree": 3, "disagree": 0}, "on_each_pair's_order": {"agree": 0, "disagree": 3}, "mean_difference": 3.13, "mean_absolute_difference_as_percent_of_the_mean_size": 9.8, "mean_absolute_difference_in_changes_between_members_as_percent_of_their_mean_size": 121.4}, "PBEsol against r²SCAN+rVV10": {"on_each_member's_sign": {"agree": 3, "disagree": 0}, "on_each_pair's_order": {"agree": 3, "disagree": 0}, "mean_difference": 3.7, "mean_absolute_difference_as_percent_of_the_mean_size": 7.9, "mean_absolute_difference_in_changes_between_members_as_percent_of_their_mean_size": 35.7}, "LDA against r²SCAN+rVV10": {"on_each_member's_sign": {"agree": 3, "disagree": 0}, "on_each_pair's_order": {"agree": 1, "disagree": 2}, "mean_difference": -3.43, "mean_absolute_difference_as_percent_of_the_mean_size": 11.8, "mean_absolute_difference_in_changes_between_members_as_percent_of_their_mean_size": 123.8}, "HSE06 against r²SCAN+rVV10": {"on_each_member's_sign": {"agree": 3, "disagree": 0}, "on_each_pair's_order": {"agree": 1, "disagree": 2}, "mean_difference": 2.63, "mean_absolute_difference_as_percent_of_the_mean_size": 13.5, "mean_absolute_difference_in_changes_between_members_as_percent_of_their_mean_size": 153.6}}}, {"quantity": "the monoclinic phase's mean static permittivity", "methods_and_checks": ["DFT, for one domain at 0 K, from structures that the learned potential PET-MAD proposed. Each functional has its own relaxations. Against measurements, the static permittivity of stress-free cells in r²SCAN+rVV10 had errors of −31 to +145% (8 values) in HfO2 and its alloys and −11 to +27% (6 values) in ZrO2 and its alloys."], "members": [{"member": "Hf0.5Zr0.5O2", "r²SCAN+rVV10": 20.0, "r²SCAN": 20.4, "PBEsol": 21.0, "LDA": 19.9, "HSE06": 19.6}, {"member": "HfO2", "r²SCAN+rVV10": 19.0, "r²SCAN": 19.4, "PBEsol": 20.1, "LDA": 19.1, "HSE06": 18.7}, {"member": "ZrO2", "r²SCAN+rVV10": 21.1, "r²SCAN": 21.4, "PBEsol": 22.0, "LDA": 20.8, "HSE06": 20.5}], "agreement": {"margin": 0.2, "all methods": {"on_each_member's_sign": {"agree": 3, "disagree": 0}, "on_each_pair's_order": {"agree": 3, "disagree": 0}}, "r²SCAN against r²SCAN+rVV10": {"on_each_member's_sign": {"agree": 3, "disagree": 0}, "on_each_pair's_order": {"agree": 3, "disagree": 0}, "mean_difference": 0.367, "mean_absolute_difference_as_percent_of_the_mean_size": 1.8, "mean_absolute_difference_in_changes_between_members_as_percent_of_their_mean_size": 4.8}, "PBEsol against r²SCAN+rVV10": {"on_each_member's_sign": {"agree": 3, "disagree": 0}, "on_each_pair's_order": {"agree": 3, "disagree": 0}, "mean_difference": 1.0, "mean_absolute_difference_as_percent_of_the_mean_size": 5.0, "mean_absolute_difference_in_changes_between_members_as_percent_of_their_mean_size": 9.5}, "LDA against r²SCAN+rVV10": {"on_each_member's_sign": {"agree": 3, "disagree": 0}, "on_each_pair's_order": {"agree": 3, "disagree": 0}, "mean_difference": -0.1, "mean_absolute_difference_as_percent_of_the_mean_size": 0.8, "mean_absolute_difference_in_changes_between_members_as_percent_of_their_mean_size": 19.0}, "HSE06 against r²SCAN+rVV10": {"on_each_member's_sign": {"agree": 3, "disagree": 0}, "on_each_pair's_order": {"agree": 3, "disagree": 0}, "mean_difference": -0.433, "mean_absolute_difference_as_percent_of_the_mean_size": 2.2, "mean_absolute_difference_in_changes_between_members_as_percent_of_their_mean_size": 14.3}}}]}